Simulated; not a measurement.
{"title": "W dissolved in NiAl", "series": ["Guests in NiAl, on the Al site", "Guests in NiAl, on the Ni site", "W in intermetallic compounds, on a host atom's site"], "method": "Plane-wave PAW DFT in our DFT code, in a neutral periodic cell of the ideal crystal, of fixed size, at 0 K, with no zero-point energy or spin–orbit coupling. The learned potential PET-OMat-S 1.0 proposed starting structures, and gives none of the values. r²SCAN relaxed them with quicker settings: a 2×2×2 k-mesh, a smearing of 0.2 eV, coarser grids, larger cores for a host's late metals, and plane waves that fade out around 390 eV. r²SCAN's energies are single points at those structures, on a 6×6×6 mesh (interpolated from a coarser one) with that cutoff at 510 eV and a search for lower electronic and magnetic states, and are extrapolated from a smearing of 0.1 eV to none. PBEsol, RPBE and optB86b-vdW gave single points on the coarse mesh, with spin only where r²SCAN has moments and with those structures stretched to each one's own lattice, and take r²SCAN's correction for the mesh.", "definitions": "A solution energy is that of putting one guest atom in the crystal, and is positive where that costs energy. The guest comes from body-centred cubic W. A removed host atom goes to a reservoir at either of two limits. Each is where the host meets that pure element (face-centred cubic Ni; face-centred cubic Al) or, if that comes first, where the other element's vacancies cost nothing. Each method has its own limits, which are named as in r²SCAN. These are outer bounds, which ignore antisites, the host's other compounds and any that the guest would form. A relaxation volume is by how much the defect would swell a free crystal, from the cell's pressure. The strain energy is roughly what that swelling would take off the solution energy, and hasn't been taken off. A route's highest saddle includes the making of any vacancy, and so is its activation energy in equilibrium, along its easiest direction. Routes and sites that aren't listed aren't compared, and may be lower.", "known_errors": "These solution energies haven't been checked against measurements. In compounds, activation energies were on average 51% off the measured ones, and 9 of 10 were too high. That misses our mark for the values. In tests, a final mesh 1.6 times as dense moved 9 solution energies by 0.03 eV on average (0.9% of their size, and 0.06 eV at most). Cells of twice the size moved 15 solution energies by 0.05 eV on average (1.4% of their size, and 0.19 eV at most). VASP in our DFT code's place moved 9 solution energies by 0.01 eV on average (0.3% of their size, and 0.03 eV at most).", "doubts": ["Some of these results are doubtful; see the notes after them."], "host": {"name": "NiAl", "structure": "CsCl type", "space_group": "Pm-3m (221)", "r²SCAN lattice constants, Å": [2.864, 2.864, 2.864], "r²SCAN bulk modulus, GPa": 176, "supercell": "108 sites, at least 12.15 Å from their images", "formation energy, eV per atom": {"r²SCAN": -0.67, "PBEsol": -0.67, "RPBE": -0.64, "optB86b-vdW": -0.66}, "r²SCAN mean Bader charges, e": {"Ni": -1.94, "Al": 1.94}, "r²SCAN chemical potentials, in eV from the pure elements'": {"Ni-rich": {"Ni": 0.0, "Al": -1.34}, "Al-rich (where Ni vacancies cost nothing)": {"Ni": -1.06, "Al": -0.29}}}, "sites": {"on the Ni site": {"solution energy, eV": {"against pure Ni": {"r²SCAN": 2.69, "PBEsol": 2.69, "RPBE": 2.48, "optB86b-vdW": 2.58}, "Ni-rich": {"r²SCAN": 2.69, "PBEsol": 2.69, "RPBE": 2.48, "optB86b-vdW": 2.58}, "Al-rich (where Ni vacancies cost nothing)": {"r²SCAN": 1.63, "PBEsol": 1.57, "RPBE": 1.44, "optB86b-vdW": 1.52}}, "agreement": "r²SCAN, PBEsol, RPBE and optB86b-vdW put its value against pure Ni from 2.48 to 2.69 eV, a spread of 8% of r²SCAN's value.", "in r²SCAN": {"guest's nearest atoms' distances, Å": {"Al": [2.55, 2.55, 2.55, 2.55, 2.55, 2.55, 2.55, 2.55], "Ni": [2.89, 2.89, 2.9, 2.9, 2.9, 2.9]}, "guest's Bader charge, e": -3.39, "guest's Bader volume, Å³": 27.7, "guest's moment, μB": 0.0, "relaxation volume, Å³": 8.9, "those distances in the perfect crystal, Å": {"Al": [2.48, 2.48, 2.48, 2.48, 2.48, 2.48, 2.48, 2.48], "Ni": [2.86, 2.86, 2.86, 2.86, 2.86, 2.86]}, "guest's distance from the site, Å": 0.0, "largest move of a host atom, Å": 0.07, "strain energy of the fixed cell, eV": 0.03, "atoms around the guest (x y z from it, Å)": "Al -1.47 -1.47 -1.47; Al -1.47 -1.47 1.47; Al 1.47 -1.47 -1.47; Al -1.47 1.47 -1.47; Al 1.47 -1.47 1.47; Al -1.47 1.47 1.47; Al 1.47 1.47 -1.47; Al 1.47 1.47 1.47; Ni 0.00 0.00 -2.89; Ni 0.00 0.00 2.89; Ni -2.90 0.00 0.00; Ni 2.90 0.00 0.00; Ni 0.00 2.90 0.00; Ni 0.00 -2.90 0.00"}}, "on the Al site": {"solution energy, eV": {"against pure Al": {"r²SCAN": 2.48, "PBEsol": 2.33, "RPBE": 2.24, "optB86b-vdW": 2.33}, "Ni-rich": {"r²SCAN": 1.14, "PBEsol": 0.99, "RPBE": 0.97, "optB86b-vdW": 1.02}, "Al-rich (where Ni vacancies cost nothing)": {"r²SCAN": 2.2, "PBEsol": 2.11, "RPBE": 2.01, "optB86b-vdW": 2.08}}, "agreement": "r²SCAN, PBEsol, RPBE and optB86b-vdW put its value against pure Al from 2.24 to 2.48 eV, a spread of 10% of r²SCAN's value.", "in r²SCAN": {"guest's nearest atoms' distances, Å": {"Ni": [2.48, 2.48, 2.48, 2.48, 2.48, 2.48, 2.48, 2.48], "Al": [2.89, 2.89, 2.89, 2.89, 2.89, 2.89]}, "guest's Bader charge, e": 0.38, "guest's Bader volume, Å³": 14.9, "guest's moment, μB": 0.0, "relaxation volume, Å³": 5.1, "those distances in the perfect crystal, Å": {"Ni": [2.48, 2.48, 2.48, 2.48, 2.48, 2.48, 2.48, 2.48], "Al": [2.86, 2.86, 2.86, 2.86, 2.86, 2.86]}, "guest's distance from the site, Å": 0.0, "largest move of a host atom, Å": 0.03, "strain energy of the fixed cell, eV": 0.01, "atoms around the guest (x y z from it, Å)": "Ni 1.43 1.43 1.43; Ni -1.43 -1.43 -1.43; Ni 1.43 -1.43 -1.43; Ni -1.43 1.43 1.43; Ni -1.43 -1.43 1.43; Ni 1.43 -1.43 1.43; Ni -1.43 1.43 -1.43; Ni 1.43 1.43 -1.43; Al 0.00 0.00 2.89; Al 0.00 0.00 -2.89; Al 0.00 -2.89 0.00; Al -2.89 0.00 0.00; Al 0.00 2.89 0.00; Al 2.89 0.00 0.00"}}}, "compared": {"Ni-rich": {"lowest of these sites": {"r²SCAN": "Al site", "PBEsol": "Al site", "RPBE": "Al site", "optB86b-vdW": "Al site"}, "each route's highest saddle over the guest on its lowest site, eV": {"by Ni vacancies": {"r²SCAN": 5.28, "PBEsol": 5.38, "RPBE": 4.98, "optB86b-vdW": 5.14}, "by Al vacancies": {"r²SCAN": 3.28, "PBEsol": 3.2, "RPBE": 2.94, "optB86b-vdW": 2.98}}, "lowest of these routes": {"r²SCAN": "by Al vacancies", "PBEsol": "by Al vacancies", "RPBE": "by Al vacancies", "optB86b-vdW": "by Al vacancies"}}, "Al-rich (where Ni vacancies cost nothing)": {"lowest of these sites": {"r²SCAN": "Ni site", "PBEsol": "Ni site", "RPBE": "Ni site", "optB86b-vdW": "Ni site"}, "each route's highest saddle over the guest on its lowest site, or in a pair with a vacancy where that lies lower, eV": {"by Ni vacancies": {"r²SCAN": 2.79, "PBEsol": 2.68, "RPBE": 2.54, "optB86b-vdW": 2.62}, "by Al vacancies": {"r²SCAN": 5.02, "PBEsol": 4.97, "RPBE": 4.66, "optB86b-vdW": 4.72}}, "such a pair's depth under the lowest site, with its vacancy paid for and with no clusters, eV": {"on Ni sites": {"r²SCAN": 0.12, "PBEsol": 0.11, "RPBE": 0.11, "optB86b-vdW": 0.11}}, "lowest of these routes": {"r²SCAN": "by Ni vacancies", "PBEsol": "by Ni vacancies", "RPBE": "by Ni vacancies", "optB86b-vdW": "by Ni vacancies"}}}, "notes_on_the_results": {"doubts": ["The route by Ni vacancies has doubts, which its own record lists."]}, "run_times": ["r²SCAN relaxation of the perfect supercell, in our DFT code (108 atoms): 32 s on 16 vCPUs (AMD EPYC).", "r²SCAN single points at the full cutoff, on the fine mesh with a search for lower electronic states, and on the coarse mesh, in our DFT code, 3 runs (108 atoms): 1,017 to 1,507 s each on 16 vCPUs (AMD EPYC).", "single points in PBEsol, RPBE, optB86b-vdW, in our DFT code, 3 runs (108 atoms): 93 to 159 s each on 8 vCPUs (AMD EPYC).", "relaxations of a reference crystal or molecule in each functional, in our DFT code, 8 runs (1 to 4 atoms): 4 to 18 s each on 8 vCPUs (AMD EPYC).", "a search for single sites' forms with the learned potential PET-OMat-S 1.0, which only proposes structures, 2 runs (108 atoms): 46 to 70 s each on 4 vCPUs (AMD EPYC, Intel Xeon).", "r²SCAN relaxations of one site, in our DFT code, 2 runs (108 atoms): 105 to 116 s each on 8 vCPUs (AMD EPYC)."]}